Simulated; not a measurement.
{"formula": "LaAu2Al", "space_group": "Pnma", "property": "plasma frequency and Fermi velocity", "method": {"name": "r²SCAN", "program": "The DFT code and BoltzTraP2 26.3.1", "known_error": "In our tests on 28 metals, its plasma frequencies missed the measured ones by 13% in the median and were mostly too high, most of all in the magnets Fe and FeSn, at 1.7 and 2.6 times the measured."}, "notes": ["BoltzTraP2 interpolated the bands from 714 irreducible k-points. The sums over the Fermi surface are at 300 K, without spin–orbit coupling. The plasma frequency is Drude's, unscreened. All electrons are taken to have one mean free path λ, which isn't calculated. Correlations that make electrons heavier are left out."], "structure": {"cell": {"a": 8.303, "b": 7.062, "c": 5.93}, "sites": [["La", "4c", 0.0497, 0.25, 0.154], ["Au", "8d", 0.1754, 0.0495, 0.6086], ["Al", "4c", 0.3827, 0.25, 0.8493]], "relaxed_in": "r²SCAN", "starting_structure": "a calculated one from the Alexandria database"}, "values": {"plasma_frequency_eV": 2.66, "rms_fermi_velocity_1e5_m_per_s": 3.09, "resistivity_times_mean_free_path_1e-16_ohm_m2": 23.8, "lowest_plasma_frequency_eV": 2.57, "highest_plasma_frequency_eV": 2.7, "resistivity_times_mean_free_path_along_best_axis_1e-16_ohm_m2": 21.8, "resistivity_times_mean_free_path_along_worst_axis_1e-16_ohm_m2": 25.0}, "ground_state": {"method": "r²SCAN", "program": "dft", "energy_above_hull_meV_per_atom": 65, "magnetic_order": "none"}, "notes_on_the_results": {"notes": ["The plasma frequency is 2.70 eV along b, 2.70 along a and 2.57 along c, with a root mean square of 2.66. On their own k-mesh, these sums have 0.62 states per eV and atom at the Fermi level.", "The resistivity times λ is 21.8 × 10⁻¹⁶ Ω m² along b, 24.9 along c and 25.0 along a, with a harmonic mean of 23.8."]}, "run_times": {"this_property": ["r²SCAN single point with band energies, 7 runs (16 atoms, 144 k-points): from 21 s (bands at 54 k-points) to 58 s (bands at 714 k-points) on 16 vCPUs, summing to 3.7 min.", "BoltzTraP2, band interpolation and Boltzmann transport, 4 runs (16 atoms, 8 bands): from 2 s (54 irreducible k-points) to 5 s (714 irreducible k-points) on 4 vCPUs (Intel Xeon), summing to 13 s.", "Together these used 61 vCPU-minutes."]}}